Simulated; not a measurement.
{"reaction": "AlF3(py) → AlF3 + pyridine", "what": "Loss of py from trifluoro(pyridine)aluminium as a neutral molecule, in the gas", "ligands": {"py": "pyridine"}, "about": "Each species is calculated as one uncharged molecule in vacuum, in its lowest form found, whatever its form in a real solid, liquid or vapour. Molecules are chosen to fill series, and some have never been made.", "series": ["Loss of py from MF3(py) as a neutral molecule, in the gas", "Loss of L from AlF3L as a neutral molecule, in the gas", "Loss of py from Al(py)Z3 as a neutral molecule, in the gas"], "method": {"program": "The DFT code, in Gaussian basis sets, with all electrons and scalar relativity (X2C).", "structures": "Shapes, conformers and spins were searched with the learned potential OrbMol-v2. The lowest few of each spin were then relaxed in PBE0-D3(BJ), which also gave the harmonic vibrations. That used x2c-TZVPPall on C and H, and the energies' basis on other atoms.", "energies": "Single points on those structures, each with a search for lower electronic states, in x2c-TZVPPall (quadruple zeta from K on) with added diffuse functions, and with no counterpoise correction. Open shells are unrestricted, and so is a singlet where that lowers it. Each species has the spin that is lowest in ωB97M-V, which is the main method. ωB97M(2) is a double hybrid.", "CCSD(T)": "On restricted Hartree–Fock orbitals, in x2c-TZVPPall, plus MP2's change on going to x2c-QZVPPall with added diffuse functions. Hf to Hg instead have cc-pwCVTZ-PP and cc-pwCVQZ-PP, with core potentials. The valence is correlated, with any shells just under it, and the rest is frozen. It isn't extrapolated to a complete basis.", "thermal_terms": "An ideal gas at 1 bar, of rigid rotors with PBE0-D3(BJ)'s unscaled harmonic vibrations. The entropy of modes under about 100 cm⁻¹ is damped by Grimme's formula. Only one conformer counts, so entropies and free energies of floppy molecules are rough. All the methods share these terms, and the spin–orbit shift.", "charges_and_bond_orders": "Intrinsic charges and spin populations come from the DFT code's own form of intrinsic atomic orbitals, and bond orders are Wiberg–Mayer indices in similar orbitals.", "spin_orbit_coupling": "Only degenerate radicals' first-order lowering is counted, from their PBE0 orbitals, or for a free atom from the DFT code's built-in PBE atom."}, "check_against_measurements": "On 25 measured binding enthalpies of neutral ligands (mostly CO on transition metals, and amines and ethers on group 13), ωB97M-V is off by a mean of 13 kJ/mol (12%), and misses the marks that were set beforehand. Its changes between like molecules are 52% off, and 23 of the 27 clear ones have the right sign. The other methods' mean errors are PBE0-D3(BJ) 14% (a miss), r²SCAN-D4 17% (a miss), ωB97M(2) 27% (a miss), CCSD(T) 9.9% on 18. CCSD(T)'s leaves out 2 cases with a free Cu atom or opposed spins, withheld by a rule made after this check showed that such values can be far off.", "check_of_the_search": "Of 139 random reactions that were searched again, with 2.5 times the effort and other random starts, 0 of 263 species and 2 of 32 saddles came out over 4 kJ/mol lower. The largest fall in a barrier was 41 kJ/mol (13%). The reaction enthalpies moved by a mean of 0.1 kJ/mol (0.04%). That leaves out 1 whose repeat hadn't ended.", "products_less_reactants": {"enthalpy_at_298_K_kJ_per_mol": {"ωB97M-V": 179.0, "PBE0-D3(BJ)": 180.6, "r²SCAN-D4": 183.5, "ωB97M(2)": 178.7, "CCSD(T)": 177.5}, "agreement": "The 5 values agree on its sign. They span 6 kJ/mol, or 3% of ωB97M-V's.", "its_parts_kJ_per_mol": {"ωB97M-V electronic energy": 186.7, "spin–orbit shift": 0.0, "PBE0-D3(BJ) zero-point energy": -7.4, "heating to 298 K": -0.3}, "PBE0-D3(BJ)_entropy_at_298_K_J_per_mol_K": 156, "ωB97M-V_Gibbs_energy_at_1_bar_kJ_per_mol": {"298 K": 132, "500 K": 99, "700 K": 66}, "D3(BJ)_dispersion's_part_of_PBE0's_value_kJ_per_mol": 10.1}, "the_broken_bond_in_PBE0-D3(BJ)": {"ligand": "py", "distances_Å": {"Al–N": 1.969}, "bond_order": 0.42, "relaxed_force_constant_N_per_m": 166, "ligand's_intrinsic_charge_e": 0.28, "ligand's_Bader_charge_e": 0.06, "electronic_energy_to_part_the_unrelaxed_fragments_kJ_per_mol": 227, "their_relaxation_afterwards_kJ_per_mol": {"the rest": -36, "the ligand": -3}}, "ceilings_on_the_rate": {"method": "A rough ceiling, as no path was searched: the equilibrium constant, times the rate at which the two products would rejoin if every collision of hard spheres 5 Å across did so, and at most kT/h. A barrier to rejoining, a change of spin or the need to line up makes the real rate lower, perhaps by powers of ten. It's the forward rate alone, in the high-pressure limit, so a small molecule at a reactor's pressure can be far slower, and a surface far faster. The rates aren't checked against measurements, and an error of 10 kJ/mol changes one 8-fold at 300 °C. The methods share their entropies, whose error can be tenfold too, and isn't in the spread.", "200 °C": {"log10_of_the_rate_per_s": {"ωB97M-V": -1.6, "PBE0-D3(BJ)": -1.8, "r²SCAN-D4": -2.1, "ωB97M(2)": -1.6, "CCSD(T)": -1.5}, "spread_across_methods_in_powers_of_ten": 0.7, "in_ωB97M-V": {"set_by": "the products' parting", "ΔH_kJ_per_mol": 177, "log10_of_the_prefactor_of_exp(−ΔH/RT)_per_s": 17.8}}, "300 °C": {"log10_of_the_rate_per_s": {"ωB97M-V": 1.8, "PBE0-D3(BJ)": 1.7, "r²SCAN-D4": 1.4, "ωB97M(2)": 1.8, "CCSD(T)": 1.9}, "spread_across_methods_in_powers_of_ten": 0.6, "in_ωB97M-V": {"set_by": "the products' parting", "ΔH_kJ_per_mol": 175, "log10_of_the_prefactor_of_exp(−ΔH/RT)_per_s": 17.8}}, "400 °C": {"log10_of_the_rate_per_s": {"ωB97M-V": 4.2, "PBE0-D3(BJ)": 4.1, "r²SCAN-D4": 3.9, "ωB97M(2)": 4.2, "CCSD(T)": 4.3}, "spread_across_methods_in_powers_of_ten": 0.5, "in_ωB97M-V": {"set_by": "the products' parting", "ΔH_kJ_per_mol": 174, "log10_of_the_prefactor_of_exp(−ΔH/RT)_per_s": 17.7}}}, "species": [{"species": "AlF3(py)", "name": "trifluoro(pyridine)aluminium", "formula": "C5H5AlF3N", "spin": "singlet", "starts_relaxed": {"by the learned potential": 32, "by DFT, until clearly higher": 1}, "in_PBE0-D3(BJ)": {"bonds_to_the_centre": [{"ligand": "F", "count": 3, "distances_Å": {"Al–F": 1.657}, "bond_order": 0.61, "relaxed_force_constant_N_per_m": 431, "ligand's_intrinsic_charge_e": -0.63}, {"ligand": "py", "count": 1, "distances_Å": {"Al–N": 1.969}, "bond_order": 0.42, "relaxed_force_constant_N_per_m": 166, "ligand's_intrinsic_charge_e": 0.28}], "angles_degrees": {"F–Al–F": [115, 118], "F–Al–N": [100, 101, 104]}, "centre's_charge_e": {"intrinsic": 1.62, "Bader": 2.57}, "dipole_moment_D": 8.65, "highest_filled_level_eV": -9.05, "orbital_gap_eV": 6.55, "zero_point_energy_kJ_per_mol": 261.9, "entropy_at_298_K_J_per_mol_K": 403, "strongest_harmonic_infrared_bands_[cm⁻¹,km/mol]": [[387, 169], [686, 94], [717, 54], [868, 319], [1500, 48]], "atoms_Å": "Al 0.000 0.000 0.000; F 1.130 0.971 -0.726; F -0.184 0.229 1.635; F -1.362 -0.280 -0.907; C 1.517 -2.222 1.041; C 2.139 -3.454 1.046; C 2.044 -4.254 -0.082; C 1.327 -3.798 -1.176; C 0.731 -2.555 -1.107; N 0.832 -1.785 -0.020; H 1.543 -1.555 1.893; H 2.685 -3.777 1.922; H 2.521 -5.226 -0.106; H 1.224 -4.393 -2.072; H 0.146 -2.148 -1.923"}}, {"species": "AlF3", "name": "aluminium trifluoride", "formula": "AlF3", "spin": "singlet", "starts_relaxed": {"by the learned potential": 16, "by DFT, until clearly higher": 3}, "in_PBE0-D3(BJ)": {"bonds_to_the_centre": [{"ligand": "F", "count": 3, "distances_Å": {"Al–F": 1.629}, "bond_order": 0.67, "relaxed_force_constant_N_per_m": 509, "ligand's_intrinsic_charge_e": -0.6}], "angles_degrees": {"F–Al–F": [120]}, "centre's_charge_e": {"intrinsic": 1.81, "Bader": 2.57}, "dipole_moment_D": 0.0, "highest_filled_level_eV": -11.77, "orbital_gap_eV": 10.07, "zero_point_energy_kJ_per_mol": 20.3, "entropy_at_298_K_J_per_mol_K": 278, "strongest_harmonic_infrared_bands_[cm⁻¹,km/mol]": [[246, 67], [298, 140], [957, 382]], "atoms_Å": "Al 0.000 0.000 0.000; F 0.322 0.973 -1.266; F 1.155 -0.307 1.106; F -1.477 -0.667 0.160"}}, {"species": "pyridine", "name": "pyridine", "formula": "C5H5N", "smiles": "c1ccncc1", "spin": "singlet"}], "run_times": ["search over shapes, conformers and spins, with the learned potential OrbMol-v2, 3 runs (4 to 15 atoms): 12 to 76 s each on 4 vCPUs (AMD EPYC).", "PBE0-D3(BJ) relaxations and vibrations, in the DFT code (15 atoms): 148 s on 8 vCPUs (AMD EPYC).", "single points in four functionals, with PBE0's charges and bond orders, in the DFT code (15 atoms): 82 s on 8 vCPUs (AMD EPYC).", "PBE0-D3(BJ) relaxations and vibrations, in the DFT code, 2 runs (4 to 11 atoms): 23 to 30 s each on 4 vCPUs (AMD EPYC).", "single points in four functionals, with PBE0's charges and bond orders, in the DFT code, 2 runs (4 to 11 atoms): 12 to 44 s each on 4 vCPUs (AMD EPYC).", "CCSD(T) in a triple-zeta basis, and MP2 in a quadruple-zeta one, in the DFT code, 2 runs (11 to 15 atoms): 17 to 340 s each on 16 vCPUs (AMD EPYC).", "CCSD(T) in a triple-zeta basis, and MP2 in a quadruple-zeta one, in the DFT code (4 atoms): 7 s on 4 vCPUs (AMD EPYC).", "PBE0-D3(BJ) single points of the two unrelaxed fragments, in the DFT code (4 atoms): 8 s on 4 vCPUs (AMD EPYC)."]}